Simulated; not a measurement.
{"formula": "SnWF6", "space_group": "C2/c", "property": "Bader charges", "method": {"name": "r²SCAN+U (U = 3 eV on W), with Bader's analysis of the density", "program": "our DFT code", "known_error": "In our tests on over 100 crystals, our DFT code's and VASP's mean charges of an element differed by 0.01 e in the median, and by about 0.3 e at most, in perchlorates, where our DFT code's match a calculation with all the electrons."}, "notes": ["A Bader charge is not an oxidation state: in a salt it's usually smaller, and in an alloy it also counts how the atoms share the space.", "Our own script averages the atoms' charges, and gives any maximum of the density on a bond between two like atoms of a non-metal or metalloid to those atoms.", "The values leave out spin–orbit coupling.", "The remaining notes are on the crystal's structure and ground state.", "The gap in r²SCAN+U may be too narrow, but a U on Mo or W can also open a gap in a crystal that is really a metal.", "The magnetic orders were compared without spin–orbit coupling, which is strong on W, and can change which is lowest.", "r²SCAN+U can choose the wrong magnetic order, or give one to a crystal that really has none."], "caution": "The crystal's structure or ground state is in some doubt; see the notes after the results.", "values": {"mean_charges_e": {"Sn": 1.69, "W": 2.75, "F": -0.74}, "mean_basin_volumes_Å3": {"Sn": 22.3, "W": 11.3, "F": 15.3}}, "structure": {"cell": {"a": 10.221, "b": 5.036, "c": 10.02, "beta": 102.92}, "sites": [["Sn", "4e", 0, 0.2476, 0.25], ["W", "4c", 0.25, 0.25, 0], ["F", "8f", 0.0831, 0.0836, 0.8761], ["F", "8f", 0.1438, 0.4317, 0.498], ["F", "8f", 0.1859, 0.1243, 0.1603]], "relaxed_in": "r²SCAN+U (U = 3 eV on W)", "starting_structure": "a calculated one from the Alexandria database"}, "ground_state": {"method": "r²SCAN+U", "program": "our DFT code", "energy_above_hull_meV_per_atom": 0, "magnetic_order": "ferromagnetic", "kind_of_order_is_decided_in_this_method": false}, "notes_on_the_results": {"notes": ["The remaining notes are on the crystal's structure and ground state.", "The magnetic order is undecided, since the lowest states are too close to rank with confidence.", "The gap depends on the order: in r²SCAN+U and on the same k-points, another state, with opposed spins and no net moment, has a gap that is 0.14 eV wider."]}, "run_times": {"this_property": ["Our DFT code, r²SCAN+U single point with Bader charges (16 atoms, 192 k-points, spin-polarised): 31 s on 16 vCPUs (AMD EPYC)."]}}